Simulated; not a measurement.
{"formula": "PdCuAg2", "space_group": "P4/mmm", "property": "plasma frequency and Fermi velocity", "method": {"name": "r²SCAN", "program": "The DFT code and BoltzTraP2 26.3.1", "known_error": "In our tests on 28 metals, its plasma frequencies missed the measured ones by 13% in the median and were mostly too high, most of all in the magnets Fe and FeSn, at 1.7 and 2.6 times the measured."}, "notes": ["BoltzTraP2 interpolated the bands from 294 irreducible k-points. The sums over the Fermi surface are at 300 K, without spin–orbit coupling. The plasma frequency is Drude's, unscreened. All electrons are taken to have one mean free path λ, which isn't calculated. Correlations that make electrons heavier are left out."], "structure": {"cell": {"a": 3.9, "c": 4.01}, "sites": [["Pd", "1a", 0, 0, 0], ["Cu", "1c", 0.5, 0.5, 0], ["Ag", "2e", 0, 0.5, 0.5]], "relaxed_in": "r²SCAN", "starting_structure": "a calculated one from the Alexandria database"}, "values": {"plasma_frequency_eV": 7.19, "rms_fermi_velocity_1e5_m_per_s": 9.64, "resistivity_times_mean_free_path_1e-16_ohm_m2": 10.3, "lowest_plasma_frequency_eV": 6.93, "highest_plasma_frequency_eV": 7.32, "resistivity_times_mean_free_path_along_best_axis_1e-16_ohm_m2": 10.1, "resistivity_times_mean_free_path_along_worst_axis_1e-16_ohm_m2": 10.7}, "ground_state": {"method": "r²SCAN", "program": "dft", "energy_above_hull_meV_per_atom": 70, "magnetic_order": "none"}, "notes_on_the_results": {"notes": ["The plasma frequency is 7.32 eV in the ab plane and 6.93 along c, with a root mean square of 7.19. On their own k-mesh, these sums have 0.32 states per eV and atom at the Fermi level.", "The resistivity times λ is 10.1 × 10⁻¹⁶ Ω m² in the ab plane and 10.7 along c, with a harmonic mean of 10.3."]}, "run_times": {"this_property": ["r²SCAN single point with band energies, 3 runs (4 atoms, 686 k-points): from 11 s (bands at 128 k-points) to 23 s (bands at 320 k-points) on 4 vCPUs (Intel Xeon), summing to 54 s.", "BoltzTraP2, band interpolation and Boltzmann transport, 2 runs (4 atoms, 4 bands): 8 s (128 irreducible k-points) and 9 s (294 irreducible k-points) on 4 vCPUs (Intel Xeon).", "Together these used 4.7 vCPU-minutes."]}}